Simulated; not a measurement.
{"formula": "KNpF4", "space_group": "Cmmm", "property": "orbital make-up of the electronic states", "method": {"name": "r²SCAN+U (U = 1 eV on Np), with Löwdin's projections of the states", "program": "dft", "known_error": "We haven't tested it with a U on an f shell, and without a U another choice of orbitals often changes a share by 10 to 60% of itself, and typically moves a centre by 0.1 eV, or by 0.3 for an early metal's d and 0.7 for a metal's p."}, "notes": ["The DFT code projects the states on free atoms' orbitals, made orthogonal by Löwdin's method, and our own script averages over energy, so counts and shares are approximate.", "A shell's centre is the mean energy of the middle 80% of its filled states, over all its element's atoms, and its marks are the means around their 10% and 90% points. Its count includes its share of the bonds, so a formally empty shell has one too.", "What a shell has below the lowest energy that is counted, as in the 2s bands of N, O and F, is left out, so its count can be short.", "Energies are from the valence-band top, and states are counted down to −12 eV, or −17 for K 3p. A shell may have gaps between its marks, so its centre is a mean and needn't be a level. Weight in a distant band can pull a mark far out, and the centre too.", "The U lowers the filled states of the shell that it acts on and raises the empty ones, so these figures depend on its size.", "In reality the 5f states of Np are much changed by spin–orbit coupling and by correlation, which are left out, so their figures are only a rough guide.", "The shares of the highest filled and the lowest empty state are means over any states that are degenerate with them. Those within 0.3 eV can differ, since a flatter band nearby can outweigh that state.", "The rest of the states lies in shells that aren't named, such as most elements' outer s, or in no orbital, as between the atoms. At the lowest empty state it is so large that the named shells are a poor description. Most metals' empty p shells aren't projected on, so their neighbours' counts and shares take in part of that weight.", "The d shell of Np is wide enough to take in part of the neighbours' states, so its weight in the filled states can be too high.", "The remaining notes are on the crystal's structure and ground state.", "The ground state's moments on neptunium are the spins alone, without the orbital moments that spin–orbit coupling brings. The real moments on neptunium, and their order, may be quite different, or they may vanish.", "With spin–orbit coupling a gap in r²SCAN+U is usually too narrow, so it needn't be nearer the real one than the gap without.", "r²SCAN+U can choose the wrong magnetic order, or give one to a crystal that really has none."], "caution": "The crystal's structure or ground state is in some doubt; see the notes after the results.", "values": {"filled_shells": {"K 3p": {"electrons_per_atom": 6.0, "centre_eV": -13.46, "lower_mark_eV": -13.5, "upper_mark_eV": -13.4}, "Np 6d": {"electrons_per_atom": 0.9, "centre_eV": -6.34, "lower_mark_eV": -6.7, "upper_mark_eV": -5.6}, "Np 5f": {"electrons_per_atom": 4.2, "centre_eV": -0.16, "lower_mark_eV": -2.1, "upper_mark_eV": 0.0}, "F 2p": {"electrons_per_atom": 5.6, "centre_eV": -5.59, "lower_mark_eV": -6.6, "upper_mark_eV": -4.9}}, "shares_within_0.3_eV_of_the_valence_band_top_percent": {"Np 5f": 96, "F 2p": 3}, "shares_within_0.3_eV_of_the_conduction_band_bottom_percent": {"Np 5f": 93, "F 2p": 2, "Np 6d": 2, "the rest": 3}, "shares_of_the_highest_filled_state_percent": {"Np 5f": 95, "F 2p": 5, "the rest": 1}, "shares_of_the_lowest_empty_state_percent": {"Np 6d": 5, "F 2p": 1, "the rest": 95}}, "structure": {"cell": {"a": 5.706, "b": 5.754, "c": 6.163}, "sites": [["K", "2a", 0, 0, 0], ["Np", "2c", 0.5, 0, 0.5], ["F", "8m", 0.25, 0.25, 0.2846]], "relaxed_in": "r²SCAN+U (U = 1 eV on Np)", "starting_structure": "a calculated one from the Alexandria database"}, "ground_state": {"method": "r²SCAN+U", "program": "dft", "energy_above_hull_meV_per_atom": 0, "magnetic_order": "antiferromagnetic"}, "notes_on_the_results": {"notes": ["The highest energy at which K 3p holds most of the states is −13.31 eV, and the next band begins 6.30 eV above that.", "The remaining notes are on the crystal's structure and ground state.", "The crystal's structure is within 0.1 Å of space group P4/mmm.", "An order of the f orbitals strains the crystal by up to 0.5% and shifts atoms by up to 0.03 Å, which is averaged out in the structure that is given.", "The electrons with a U may settle in several states, and this is the lowest that a search found in this cell."]}, "run_times": {"this_property": ["r²SCAN+U single point with density of states (12 atoms, 100 k-points, 900-point k-mesh for the density of states, spin-polarised): 31 s on 16 vCPUs (AMD EPYC)."]}}